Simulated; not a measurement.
{"formula": "K5Y2Si4O13F", "space_group": "P2_1/m", "property": "point defect", "of": {"defect": "Cl on O's site", "site": ["O", "2e", 0.7195, 0.25, 0.4921]}, "method": {"name": "DD-RSH-CAM supercell at one k-point, with the atoms held where r²SCAN left them after a search in PBEsol, and corrected for its size", "program": "VASP 6.6.1, with our DFT code for the band gap and the permittivities, and pydefect 0.10.1 for the correction", "known_error": "Seventeen donors' levels were 0.19 eV from measured ones on average, but the six deeper than 0.1 eV were 0.4 off and the worst 1.7."}, "notes": ["Only the nearest neighbours are listed, so longer bonds may be left out.", "In our tests on nine oxides of Zn, Cd or main-group metals, DD-RSH-CAM's gap was always wider than the measured one, by 0.7 eV on average. So this gap may be too wide, and levels may lie nearer one edge or both than is given.", "The remaining notes are on the crystal's structure and ground state.", "The gap in r²SCAN is typically 20 to 30% too narrow, by our tests."], "caution": "Some of these results are doubtful; see the notes after them.", "values": {"host_band_gap_eV": 8.64, "stable_charges": [1, -1], "transition_levels": [{"charges": "+1/-1", "above_valence_band_eV": 6.58, "below_conduction_band_eV": 2.05}]}, "structure": {"cell": {"a": 7.145, "b": 5.779, "c": 17.972, "beta": 92.45}, "sites": [["K", "2e", 0.0246, 0.25, 0.2502], ["K", "2e", 0.2932, 0.25, 0.6838], ["K", "2e", 0.2984, 0.25, 0.4949], ["K", "2e", 0.6284, 0.25, 0.8049], ["K", "2e", 0.7687, 0.25, 0.0107], ["Y", "2e", 0.0944, 0.25, 0.8691], ["Y", "2e", 0.8303, 0.25, 0.6099], ["Si", "2e", 0.2129, 0.25, 0.0766], ["Si", "2e", 0.4615, 0.25, 0.3261], ["Si", "2e", 0.5836, 0.25, 0.168], ["Si", "2e", 0.8362, 0.25, 0.4166], ["O", "2e", 0.1806, 0.25, 0.9865], ["O", "2e", 0.431, 0.25, 0.2343], ["O", "2e", 0.446, 0.25, 0.0917], ["O", "2e", 0.6891, 0.25, 0.3413], ["O", "2e", 0.7195, 0.25, 0.4921], ["O", "4f", 0.0441, 0.5161, 0.5929], ["O", "4f", 0.1268, 0.0179, 0.1126], ["O", "4f", 0.2931, 0.5173, 0.8283], ["O", "4f", 0.3739, 0.0146, 0.3558], ["F", "2e", 0.9592, 0.25, 0.742]], "relaxed_in": "r²SCAN", "starting_structure": "a calculated one from the Materials Project"}, "ground_state": {"method": "r²SCAN", "program": "our DFT code", "energy_above_hull_meV_per_atom": 0, "magnetic_order": "none"}, "notes_on_the_results": {"notes": ["Charges from +1 to −1 were calculated, in a supercell of 100 atoms whose images lie 9.2 Å apart. There, at one mean-value k-point, away from Γ, VASP relaxed 13 defect structures with PBEsol, and then, with r²SCAN, the best at each charge that the defect held. A relaxation stops, often at its first step in the second functional, once it is predicted to gain under 4 meV more in the first or 8 meV in the second, and that gain is counted. One that runs out of steps may have up to 50 meV left. The size correction (after Kumagai and Oba) uses a static permittivity of 8.1 to 11.4 by axis. Of three sites it is on the one that is lowest at a charge of +1, by 0.56 and 1.92 eV in PBEsol. Its other charges were started only there, and on another site its levels may differ. Of the nine sites that O has, only three were calculated.", "VASP then ran DD-RSH-CAM on three of the defect's structures and on the perfect cell, with the atoms held. Those are the states that were stable in r²SCAN or might become so, and the hybrid hasn't tested any other charge. The valence-band top is the perfect cell's highest level, moved by r²SCAN's step from its k-point to the true top, and the gap of 8.6 eV is DD-RSH-CAM's by our DFT code. DD-RSH-CAM's share of exact exchange falls from 100% at short range to 38% at long range, which is the inverse of the crystal's electronic permittivity, and is half way between at 0.3 Å.", "As the Fermi level rises through the gap, the defect's charge goes from +1 to −1. (+1/−1) lies 6.58 eV above the valence-band top and 2.05 eV below the conduction-band bottom. It takes more than one electron at once (negative U), and there the charge 0 lies 0.38 eV higher.", "Counting from the valence-band top, the study from r²SCAN's energies, in HSE06's gap of 6.2 eV, has (+1/−1) at 4.72 eV. That puts (+1/−1) 1.45 eV below HSE06's conduction-band bottom.", "At a charge of +1, it has 1 Si at 2.14 Å, 1 Y at 2.78 Å and 3 K at 2.97 to 3.05 Å, where O had 1 Si at 1.62 Å, 1 Y at 2.23 Å and 3 K at 2.90 to 3.01 Å, and lies 0.4 Å off the site. At a charge of −1, it has 1 Y at 2.64 Å, 4 K at 2.65 to 3.29 Å, 2 O at 2.93 to 3.07 Å and 1 Si at 3.22 Å, where O had 1 Si at 1.62 Å, 1 Y at 2.23 Å, 2 K at 2.90 Å and 1 O at 3.23 Å, and lies 1.7 Å off the site, and one K atom has moved 0.9 Å away from the defect's site.", "At a charge of −1, DD-RSH-CAM leaves a force of 0.9 eV/Å, net of any in the perfect cell, on an atom, so that state might gain up to some tenths of an eV by relaxing."]}, "run_times": {"this_property": ["Our DFT code, r²SCAN DFPT permittivity and Born charges with their ground state (50 atoms, 12 k-points, further k-points of its own for the field's response): 31 s on 16 vCPUs (AMD EPYC).", "Our DFT code, RPA@r²SCAN dielectric matrix at one q-point with its ground state (50 atoms, 2 k-points, 3,093 empty bands, 100 eV screening cutoff): 8.0 min on 16 vCPUs (Intel Xeon).", "Our DFT code, DD-RSH-CAM single point (50 atoms, 8 k-points): 3.9 min on 32 vCPUs (Intel Xeon).", "Our DFT code, r²SCAN single point (50 atoms, 12 k-points): 25 s on 4 vCPUs (AMD EPYC).", "Our DFT code, HSE06 single point (50 atoms, 8 k-points): 61 s on 32 vCPUs (AMD EPYC).", "Our DFT code, r²SCAN single point with band energies (50 atoms, 24 k-points, bands at 4 k-points): 12 s on 16 vCPUs (AMD EPYC).", "Our DFT code, r²SCAN DFPT Γ-point phonons, permittivity and Born charges with their ground state (50 atoms, 12 k-points, further k-points of its own for the field's response): 2.6 min on 16 vCPUs (AMD EPYC).", "pydefect, finite-size charge corrections, 14 runs: 2 to 3 s each on 4 vCPUs, summing to 31 s.", "Its runs, timed or not, include those on the perfect crystal, and the semilocal search for the defect's structures."]}}